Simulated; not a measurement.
{"formula": "Ra4CaU3O12", "space_group": "C2/m", "property": "refractive index and optical absorption", "method": {"name": "r²SCAN+U by independent particles, moved to HSE06's gap, without excitons, local fields, phonons or spin–orbit coupling", "program": "dft", "known_error": "We have no test on magnets, and in our tests on 54 other crystals with direct gaps over 1.2 eV, it missed the refractive index measured below the gap by 3% on average."}, "notes": ["In a magnet one shift for all transitions is crude, and those within an ion's own shell, which colour many such crystals, are missing. With uranium, spin–orbit coupling could lower the edge by anything from almost nothing to about 1.2 eV, and no value from this spectrum is corrected for that. If p, d or f levels of uranium form a band edge, spin–orbit coupling mixes them, which can brighten a weak or forbidden transition, though not one that parity forbids. r²SCAN+U misplaces the f levels of uranium, so the transitions from or to them are unreliable.", "Spin–orbit coupling, which is left out, splits a partly filled f shell, and may change the gap and this spectrum markedly.", "The onsets share the error of HSE06's gap. We have no test on such magnets, and in our tests on four magnetic dioxides of actinides HSE06 missed the measured gap by 0.3 eV on average.", "The remaining notes are on the crystal's structure and ground state.", "Nearly all the compounds of Ra from which the hull is built are copies of like elements' compounds, so a missing competing phase is likelier than usual.", "The ground state's moments on uranium are the spins alone, without the orbital moments that spin–orbit coupling brings. The real moments on uranium, and their order, may be quite different, or they may vanish.", "In our tests on UO₂, CeO₂ and CeF₃, the gap in r²SCAN+U was about 1 to 3 eV too narrow (against the measured gaps in Chen and Kaltsoyannis, J. Phys. Chem. C 126, 11426, 2022; Lukens et al., Chemical Science, 2023; and Itoh et al., Journal of Luminescence, 2009).", "With spin–orbit coupling a gap in r²SCAN+U is usually too narrow, so it needn't be nearer the real one than the gap without.", "r²SCAN+U can choose the wrong magnetic order, or give one to a crystal that really has none.", "With a U, an order of the f orbitals can distort a crystal far more than it really does."], "caution": "The crystal's structure or ground state is in some doubt; see the notes after the results.", "values": {"refractive_index_at_long_wavelengths": 2.05, "electronic_permittivity": 4.2, "refractive_index_at_589_nm": 2.36, "refractive_index_at_589_nm_by_polarisation": {"at 6° from a": 2.08, "nearly perpendicular to the ab plane": 2.42, "along b": 2.57}, "birefringence_at_long_wavelengths": 0.065, "birefringence_at_589_nm": 0.485, "abbe_number": null, "onset_of_direct_absorption_at_1_per_μm_eV": 2.05, "onset_above_band_gap_eV": 0.0, "onset_of_direct_absorption_at_10_per_μm_eV": 2.16, "direct_absorption_at_589_nm_per_μm": 6.1, "efficiency_of_an_ideal_solar_cell_0.5_μm_thick_by_direct_absorption_percent": 18.1}, "structure": {"cell": {"a": 8.847, "b": 12.596, "c": 7.677, "beta": 125.02}, "sites": [["Ra", "2a", 0, 0, 0], ["Ra", "2b", 0, 0.5, 0], ["Ra", "4f", 0.25, 0.25, 0.5], ["Ca", "2c", 0, 0, 0.5], ["U", "2d", 0, 0.5, 0.5], ["U", "4e", 0.25, 0.25, 0], ["O", "4g", 0, 0.2729, 0], ["O", "4i", 0.2816, 0, 0.5407], ["O", "8j", 0.1115, 0.134, 0.7648], ["O", "8j", 0.1537, 0.3706, 0.7577]], "relaxed_in": "r²SCAN+U (U = 1 eV on uranium)", "starting_structure": "a guess, made by putting other elements into another crystal's structure, with its cell estimated from like compounds, by learned potentials and a fit to DFT's volumes"}, "ground_state": {"method": "r²SCAN+U", "program": "dft", "energy_above_hull_meV_per_atom": 0, "magnetic_order": "antiferromagnetic"}, "notes_on_the_results": {"notes": ["Every transition is moved up by 0.96 eV, which makes the least direct gap 2.05 eV, as in HSE06. That is also its band gap. The calculated cell, of 40 atoms, is nearly 8 copies of a smaller one, whose bands it folds together, so the least direct gap here may be an indirect gap of that smaller cell.", "The transition across r²SCAN+U's least direct gap is weak: its Kane energy 2|p|²/m is 0.07 eV, as a mean over polarisations. That is summed over the 3 transitions within about 0.03 eV of the lowest. No transition at that point up to 3.0 eV higher has a mean Kane energy of 1 eV.", "The polarisations' onsets lie close together: their spread, from where one reaches 1 per μm to where all do, is 0.07 eV.", "Up to 9 eV, the mean ε₂, smoothed by 0.1 eV, has peaks of 1.2 at 2.2 eV and 0.70 at 2.5 eV.", "Light of 589 nm lies above the direct gap, so the index there is the real part of a complex one, which we haven't tested and which can change fast with the wavelength. The mean index doesn't rise from 656 nm to 486, where it is 2.18 and 2.00, so it has no Abbe number.", "Sunlight (AM1.5G) offers 13.5 mA/cm² above the band gap of 2.05 eV, of which a film 500 nm thick on a mirror, with no reflection at its front, absorbs 11.3. With only the radiative loss of a perfect absorber with that gap, a film's efficiency would be 18.1%.", "The remaining notes are on the crystal's structure and ground state.", "The crystal's relaxation began in space group Im-3m with 20 atoms in the primitive cell, and didn't keep that symmetry.", "The ground state's band edges weren't searched for again with spin–orbit coupling, so its gap with that may be too wide."]}, "run_times": {"this_property": ["HSE06 single point with band energies, 2 runs (40 atoms, 8 k-points, bands at 2 k-points, spin-polarised): 18 to 21 min each on 32 vCPUs.", "PBEsol+U single point, 2 runs (40 atoms, 4 k-points, spin-polarised): 1.9 to 5.5 min each on 4 vCPUs (Intel Xeon).", "PBEsol+U search for the lowest filling of the orbitals (40 atoms, 4 k-points, spin-polarised, light settings): 2.4 min on 4 vCPUs (Intel Xeon).", "r²SCAN+U single point with independent-particle optics, 2 runs (40 atoms, 54 k-points, spin-polarised): 18 min (1 k-point for the optics, 176 empty bands) and 2.3 h (261 empty bands, k·p interpolation between the k-points) on 16 vCPUs (Intel Xeon).", "Together these used 63 vCPU-hours."]}}